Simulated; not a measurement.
{"molecule": "SnMe2(iPr)", "what": "The cross section and rate for the ionisation of isopropyldimethyltin by electrons, with its polarisability, in the gas", "formula": "C5H13Sn", "ligands": {"Me": "methyl", "iPr": "isopropyl"}, "about": "Each species is calculated as one molecule in vacuum, in its lowest form found. Molecules are chosen to fill series, and some have never been made.", "series": ["The ions of MMe2(iPr), in the gas", "The ions of Sn(iPr)X2, in the gas", "The ions of SnMe2X, in the gas", "The ions of SnMeₙ(iPr), in the gas"], "method": {"structure": "The lowest form found of the neutral, a doublet, from starts that the learned potential OrbMol-v2 proposed. It was relaxed in ωB97X-D3(BJ), in PySCF.", "cross_section": "The binary-encounter-Bethe (BEB) model of Kim and Rudd (Phys. Rev. A 50, 3954), a formula with no fitted constant, on the binding and kinetic energies of Hartree–Fock orbitals from PySCF 2.15.1. Those are in def2-TZVP. The level with the largest share (94%) of the orbital that ωB97X-D3(BJ)'s ion lacks is moved to ωB97M-V's vertical ionisation energy, as is any that lies above that, and the others keep Hartree–Fock's energies, which are often too deep. The rates depend strongly on those levels, so they're rougher than the peak. It's the total over all the ions that a collision gives, but leaves out excitation followed by autoionisation. Orbitals of like energies are listed together. Atoms beyond Ne have that basis uncontracted, and SBKJC core potentials, after Huo and Kim (Chem. Phys. Lett. 319, 576). Ionisation from those cores is left out.", "on_G₀W₀'s_levels": "The same sum, on ωB97X-D3(BJ)'s orbitals in that basis, with their binding energies from PySCF's G₀W₀ (density-fitted, by analytic continuation), and with no level moved. Each estimates a band of the photoelectron spectrum, without spin–orbit coupling, though beyond about 20 eV a real band often breaks up into satellites. Levels that DFT puts deeper than 40 eV only keep DFT's energies, and are marked so. A level's make-up is Löwdin's, in the free atoms' orbitals. Each spin has levels of its own, which only roughly stand for the ion's multiplets.", "dipole_and_polarisability": "ωB97M-V without its VV10 term, in PySCF, with all electrons in x2c-TZVPPall and diffuse functions. The polarisability is the electronic part alone, from the dipole in small static fields."}, "checks_against_measurements": ["On 13 measured peak cross sections of main-group molecules (etchants, CO2 and halides of Si, Ga, Ge and Sn), BEB on Hartree–Fock's levels is off by a mean of 1.54 Å² (20.6%), and it misses the limits that were set beforehand (20% in values, 50% in their differences, and 85% of those with the right sign). Its mean signed error is -9.8%, and its largest is 3.71 Å². Its differences between related molecules are 38% off, and 10 of the 11 that are clearly not zero have the right sign. On those 13, BEB on G₀W₀'s levels is off by 22.7%, and misses the limits too. On 7 more (alcohols, oxides of nitrogen and C2H2), which are too few to judge, the two are off by 12.5% and 20.6%, or 16.1% and 19.5% with a rough value for SiMe4.", "The rates, and the cross sections away from the peak, aren't checked.", "On 240 measured photoelectron bands up to 20 eV, of 50 small closed-shell molecules with no metal (matched in order), G₀W₀ is off by a mean of 0.24 eV (1.6%) and at most 1.0 eV, which passes the limit of 3% that was set beforehand. On 58 measured first bands of closed shells, many with heavy atoms, G₀W₀ is off by a mean of 0.15 eV (1.3%) and at most 0.5 eV, which passes the limit of 3% that was set beforehand. Radicals' aren't checked.", "On 16 measured polarisabilities (of hydrides, halides, three metallocenes and OsO4), ωB97M-V is off by a mean of 0.31 Å³ (3.6%), which passes the limit of 6% that was set beforehand, as do its trends. It had no case like this one, so this counts as unchecked."], "vertical_ionisation_energy_eV": {"ωB97M-V": 7.04, "PBE0-D3(BJ)": 6.99, "r²SCAN-D4": 7.03, "B2GP-PLYP-D3(BJ)": 6.99, "CCSD(T)": 7.05}, "Hartree–Fock_orbitals_[binding_eV,kinetic_eV,electrons]": [[7.8, 16.4, 1, "moved to the ionisation energy"], [9.5, 26.7, 1], [10.0, 27.1, 1], [10.3, 25.0, 1], [10.7, 25.5, 1], [12.9, 29.7, 2], [13.0, 33.4, 2], [14.2, 21.6, 1], [14.5, 26.4, 4], [14.7, 25.4, 4], [15.1, 24.0, 4], [15.1, 26.9, 1], [16.4, 24.4, 2], [16.9, 20.5, 2], [21.2, 32.4, 2], [24.8, 32.4, 3], [25.2, 33.1, 3], [28.4, 34.0, 2], [305.2, 436.0, 10]], "BEB_cross_section_Å²": {"8 eV": 0.218, "10 eV": 0.708, "12 eV": 1.59, "15 eV": 3.22, "20 eV": 7.55, "30 eV": 13.4, "50 eV": 17.9, "70 eV": 18.5, "100 eV": 17.7, "200 eV": 13.6, "500 eV": 7.77, "1000 eV": 4.66}, "its_peak": {"eV": 68, "Å²": 18.5}, "BEB_rate_coefficient_for_Maxwellian_electrons_m³_per_s": {"kT = 2 eV": {"value": 9.7e-16, "with_the_methods'_highest_and_lowest_ionisation_energies": [9.6e-16, 9.9e-16]}, "kT = 3 eV": {"value": 5.6e-15, "with_the_methods'_highest_and_lowest_ionisation_energies": [5.6e-15, 5.7e-15]}, "kT = 5 eV": {"value": 3e-14, "with_the_methods'_highest_and_lowest_ionisation_energies": [3e-14, 3e-14]}, "kT = 10 eV": {"value": 1.4e-13, "with_the_methods'_highest_and_lowest_ionisation_energies": [1.4e-13, 1.4e-13]}}, "on_G₀W₀'s_levels": {"G₀W₀_levels_[binding_eV,kinetic_eV,electrons,make-up]": [[7.4, 17.4, 1, "60% Sn 5p"], [9.1, 27.6, 1, "63% C 2p"], [9.4, 27.9, 1, "63% C 2p"], [9.8, 25.9, 1, "72% C 2p"], [10.1, 26.4, 1, "72% C 2p"], [12.1, 30.2, 2, "58% C 2p, 40% H 1s"], [12.1, 34.0, 2, "74% C 2p, 24% H 1s"], [13.6, 26.5, 7, "59% C 2p, 36% H 1s"], [13.9, 25.3, 3, "60% C 2p, 35% H 1s"], [14.1, 22.3, 2, "56% C 2p, 27% H 1s"], [14.1, 26.8, 2, "66% C 2p, 29% H 1s"], [15.2, 25.2, 2, "66% C 2p, 26% H 1s"], [15.6, 20.0, 2, "64% C 2p"], [19.0, 33.0, 2, "33% C 2s, 31% H 1s"], [21.8, 33.9, 3, "51% C 2s, 39% H 1s"], [22.2, 33.0, 3, "50% C 2s, 36% H 1s"], [24.6, 34.6, 2, "63% C 2s, 24% H 1s"], [279.2, 435.5, 10, "99% C 1s", "DFT's"]], "BEB_cross_section_Å²": {"8 eV": 0.123, "10 eV": 0.66, "12 eV": 1.64, "15 eV": 3.91, "20 eV": 8.83, "30 eV": 15.4, "50 eV": 20.0, "70 eV": 20.5, "100 eV": 19.4, "200 eV": 14.8, "500 eV": 8.43, "1000 eV": 5.04}, "its_peak": {"eV": 66, "Å²": 20.5}, "BEB_rate_coefficient_for_Maxwellian_electrons_m³_per_s": {"kT = 2 eV": 9.6e-16, "kT = 3 eV": 6.1e-15, "kT = 5 eV": 3.4e-14, "kT = 10 eV": 1.6e-13}, "agreement": "Its first level, at 7.37 eV, is 5% above ωB97M-V's vertical ionisation energy without its spin–orbit shift. Its peak is 11% above that on Hartree–Fock's levels, and its rate at kT = 3 eV is 9% above theirs."}, "in_ωB97M-V": {"dipole_moment_D": 0.35, "mean_polarisability_Å³": 16.6}, "atoms_in_ωB97X-D3(BJ)_Å": "Sn 0.000 0.000 0.000; C -1.021 -1.682 0.883; H -1.303 -2.391 0.087; H -1.936 -1.355 1.397; H -0.379 -2.206 1.606; C -1.406 0.961 -1.322; H -2.216 1.440 -0.753; H -0.910 1.725 -1.939; H -1.850 0.204 -1.989; C 1.006 -1.485 -2.455; C 1.611 -0.822 -1.212; C 2.462 -1.801 -0.401; H 0.322 -2.307 -2.182; H 0.436 -0.771 -3.071; H 1.795 -1.921 -3.095; H 2.240 0.026 -1.530; H 2.928 -1.317 0.472; H 3.272 -2.231 -1.017; H 1.856 -2.645 -0.028", "run_times": ["ωB97X-D3(BJ) relaxations of a neutral species, with its vibrations, and its single points in four functionals and with spin–orbit coupling, and its ions at that structure, its Hartree–Fock orbitals and its dipole in small fields, in PySCF (19 atoms): 1,124 s on 8 vCPUs (AMD EPYC).", "ωB97X-D3(BJ) single points of a neutral and its cation, with the neutral's Hartree–Fock orbitals and G0W0 levels, in PySCF (19 atoms): 168 s on 8 vCPUs (AMD EPYC)."]}